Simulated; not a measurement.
{"formula": "Cr2PdPt6", "space_group": "C2/m", "property": "magnetic moments under pressure", "method": {"name": "r²SCAN, from cells of slightly less and more volume with the shape and atoms relaxed, at 0 K", "program": "dft", "known_error": "In our tests of r²SCAN on three strongly magnetic metals, the net moment's fall with pressure was within 12% of the measured one in two of them, but three times too small in YFe₂, and in 29 crystals whose d ln m/d ln V was 1 or more, another meta-GGA found no magnetic order in half, and typically differed by a factor of two in the rest."}, "notes": ["The values leave out spin–orbit coupling.", "The remaining notes are on the crystal's structure and ground state.", "r²SCAN puts the magnetic metals Cr, Fe and Co too low in energy beside many of their compounds, so one that has been made can seem unstable, most of all where that element is among its competing phases.", "r²SCAN can give a metal moments that are too large, or that the real one lacks, and can choose the wrong order."], "structure": {"cell": {"a": 11.774, "b": 3.855, "c": 6.212, "beta": 108.64}, "sites": [["Cr", "4i", 0.4431, 0, 0.6637], ["Pd", "2a", 0, 0, 0], ["Pt", "4i", 0.1049, 0, 0.6646], ["Pt", "4i", 0.2186, 0, 0.3377], ["Pt", "4i", 0.3328, 0, 0.9955]], "relaxed_in": "r²SCAN", "starting_structure": "a calculated one from the Alexandria database"}, "values": {"log_moment_slope_with_log_volume": 0.85, "hydrostatic_bulk_modulus_GPa": 224}, "ground_state": {"method": "r²SCAN", "program": "dft", "energy_above_hull_meV_per_atom": 40, "magnetic_order": "antiferromagnetic"}, "notes_on_the_results": {"notes": ["With 2% less and more volume (steps of 0.02 in ln V), and the shape and atoms relaxed, in the same magnetic order, the pressure changes by +4.72 and −4.23 GPa, which is a bulk modulus of 224 GPa. Each 1% of volume changes a by 0.37%, b by 0.29% and c by 0.35%, and the angles too.", "The integral of the spin density's size, which is 0.83 μB per atom, changes by −1.75% when squeezed and by +1.67% when stretched, so d ln m/d ln V is 0.85."]}, "run_times": {"this_property": ["r²SCAN relaxation in a fixed cell, 7 runs (18 atoms, 432 k-points, spin-polarised): from 1.7 min (2 steps) to 3.6 min (3 steps) on 16 vCPUs (Intel Xeon), summing to 17 min."]}}